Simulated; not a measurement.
{"formula": "ScNi2Zn3", "space_group": "P6/mmm", "property": "plasma frequency and Fermi velocity", "method": {"name": "r²SCAN", "program": "The DFT code and BoltzTraP2 26.3.1", "known_error": "In our tests on 28 metals, its plasma frequencies missed the measured ones by 13% in the median and were mostly too high, most of all in the magnets Fe and FeSn, at 1.7 and 2.6 times the measured."}, "notes": ["BoltzTraP2 interpolated the bands from 189 irreducible k-points. The sums over the Fermi surface are at 300 K, without spin–orbit coupling. The plasma frequency is Drude's, unscreened. All electrons are taken to have one mean free path λ, which isn't calculated. Correlations that make electrons heavier are left out."], "caution": "The crystal's structure or ground state is in some doubt; see the notes after the results.", "structure": {"cell": {"a": 4.925, "c": 4.034}, "sites": [["Sc", "1a", 0, 0, 0], ["Ni", "2c", "1/3", "2/3", 0], ["Zn", "3g", 0.5, 0, 0.5]], "relaxed_in": "r²SCAN", "starting_structure": "a calculated one from the Alexandria database"}, "values": {"plasma_frequency_eV": 5.67, "rms_fermi_velocity_1e5_m_per_s": 5.49, "resistivity_times_mean_free_path_1e-16_ohm_m2": 8.96, "lowest_plasma_frequency_eV": 5.03, "highest_plasma_frequency_eV": 6.76, "resistivity_times_mean_free_path_along_best_axis_1e-16_ohm_m2": 6.84, "resistivity_times_mean_free_path_along_worst_axis_1e-16_ohm_m2": 10.6}, "ground_state": {"method": "r²SCAN", "program": "dft", "energy_above_hull_meV_per_atom": 18, "magnetic_order": "none"}, "notes_on_the_results": {"notes": ["The plasma frequency is 5.03 eV in the ab plane and 6.76 along c, with a root mean square of 5.67. On their own k-mesh, these sums have 0.58 states per eV and atom at the Fermi level.", "The resistivity times λ is 10.6 × 10⁻¹⁶ Ω m² in the ab plane and 6.84 along c, with a harmonic mean of 8.96.", "The remaining notes are on the crystal's structure and ground state.", "The crystal lies 18 meV per atom above another structure of this formula, one from our own calculations in space group Imm2."]}, "run_times": {"this_property": ["r²SCAN single point with band energies, 3 runs (6 atoms, 640 k-points): from 13 s (bands at 98 k-points) to 22 s (bands at 320 k-points) on 4 vCPUs (AMD EPYC), summing to 49 s.", "BoltzTraP2, band interpolation and Boltzmann transport, 2 runs (6 atoms, 5 bands): 7 s (98 irreducible k-points) and 8 s (189 irreducible k-points) on 4 vCPUs (AMD EPYC).", "Together these used 4.3 vCPU-minutes."]}}